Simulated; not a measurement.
{"series": "Hyperfine couplings: pairs of H in oxygen vacancies in amorphous Ga–Zn oxide (Ga:Zn = 1:5)", "what_changes": "the site", "about": "These values are gathered from the members' own records, and the series may have further members that aren't given here. A pair of members is compared in the methods that have both. The methods disagree on it if two put it in opposite orders, each by more than any stated margin, and it's otherwise too close to tell if one is within that margin. Signs are counted likewise. A percentage is null where the mean size is within the margin. Agreement between methods doesn't show that they're right.", "quantities": [{"quantity": "¹H's isotropic coupling at an H that isn't a hydroxyl's at charge +1 (with a neutral H atom or a hole on O), in MHz", "methods_and_checks": ["Plane-wave PAW DFT in VASP 6.6.1, with the potentials In_d, Ga_d_GW, Zn, O and H, at 450 eV, in a periodic amorphous cell of about 72 metal atoms, made self-consistent at the one k-point (¼, ¼, ¼). Each run begins with a rough one in PBEsol, which in a charged cell gives a BRMIX warning, as it starts from neutral atoms. Every run is a single point at a structure that r²SCAN relaxed in our DFT code, in a cell that a learned potential had quenched. A defect's structure is a minimum from a search about one site. It needn't be the lowest there, nor its charge the stable one. The cell has one defect for about 100 O, and a uniform background cancels any charge. Its O are matched to the perfect film's by the least movement, which also names any vacant site, and a distance from the defect is from the nearest of that site and its H. r²SCAN and LAK are meta-GGAs, and HSE06 is a screened hybrid. A hyperfine coupling, as ESR or ENDOR sees it, is between the cell's one unpaired electron and a nucleus, with the atoms at rest, scalar relativity and no spin–orbit coupling. It has an isotropic (Fermi contact) part and a dipolar one, and its principal values include both. The core's polarisation is included for O, and left out for the metals. The nuclear g-factors are 5.586 for ¹H, −0.758 for ¹⁷O, 1.231 for ¹¹⁵In, 1.344 for ⁶⁹Ga and 0.350 for ⁶⁷Zn, from PySCF's table. An atom's spin is that within its own sphere, so the atoms' spins add up to less than one, and H's small sphere holds only about 37% of a neutral H atom's. The spread is the share of the atoms over which the spin lies, by the participation ratio of their spins' sizes. The pattern's standard deviation is that in field of all the ESR lines together, resolved splittings included, from the couplings of all the cell's In, Ga and H, taken as those isotopes, over all directions, at a g of 2 and in a much greater field. It isn't one line's width, and where one nucleus gives most of it, ESR may see separate lines. In, Ga and Zn count as bonded to O within 2.65, 2.35 and 2.5 Å, and to H within 2.45, 2.2 and 2.25, and H to O within 1.3. Such a form is almost never the stable one, and many sites have none. Of about 2,100, 99% lay over the mean of the two neighbouring charges in HSE06, and a neutral H atom by 1.7 to 3.2 eV. In eight small radicals in r²SCAN, each element's largest principal values were on average within 3% of those of PySCF with all electrons. In another, whose spin lies in a p orbital of O, r²SCAN's isotropic part there was 50% too large, and HSE06's 4%. At a Zn with spin in its d shell, the core's term that is left out can exceed the isotropic coupling. In six defects' cells in r²SCAN, four k-points moved the largest isotropic coupling by at most 3%, though in three the gap closed, so a larger cell, which wasn't tried, might not hold the electron so. LAK's and HSE06's values are at r²SCAN's structure, and would differ at their own. No second code has repeated a film. Against the largest principal values at ten nuclei, of interstitial Zn in ZnSe, H in CaF₂, muonium in MgO and the radicals ZnH, GaO and InO, HSE06's median miss was 5%, with eight within 30%, which passes our bars of 15% and three quarters. r²SCAN's was 5%, and LAK's 6%. But the only Ga and In among them, in GaO and InO, were 46 and 68% too small in HSE06, 30 and 44% in r²SCAN, and 10 and 12% in LAK. We found no measured coupling of a vacancy, or in a film."], "members": [{"member": "cell 1, site 86, H 149 (Zn)", "r²SCAN": 829.0, "LAK": 813.0, "HSE06": 945.0}, {"member": "cell 1, site 86, H 150 (GaZn)", "r²SCAN": 45.0, "LAK": 41.0, "HSE06": 49.0}], "agreement": {"margin": 10.0, "all methods": {"on_each_member's_sign": {"agree": 2, "disagree": 0}, "on_each_pair's_order": {"agree": 1, "disagree": 0}}, "LAK against r²SCAN": {"on_each_member's_sign": {"agree": 2, "disagree": 0}, "on_each_pair's_order": {"agree": 1, "disagree": 0}, "mean_difference": -10.0, "mean_absolute_difference_as_percent_of_the_mean_size": 2.3, "mean_absolute_difference_in_changes_between_members_as_percent_of_their_mean_size": 1.5}, "HSE06 against r²SCAN": {"on_each_member's_sign": {"agree": 2, "disagree": 0}, "on_each_pair's_order": {"agree": 1, "disagree": 0}, "mean_difference": 60.0, "mean_absolute_difference_as_percent_of_the_mean_size": 13.7, "mean_absolute_difference_in_changes_between_members_as_percent_of_their_mean_size": 14.3}}}]}